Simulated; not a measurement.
{"formula": "MgHg3Te4", "space_group": "Pmn2_1", "property": "dielectric response", "method": {"name": "r²SCAN perturbation theory for the field, and r²SCAN+rVV10 finite displacements for the vibrations, at 0 K", "program": "dft", "known_error": "In our tests against measurements, in r²SCAN, electronic permittivities of main-group and closed-shell compounds were typically 4% too high (65 crystals), and static ones under 20 were 4% off (85, mostly measured at room temperature)."}, "notes": ["In our tests on crystals that have gaps under 1.5 eV and no Pb or Bi, the electronic permittivity was up to 40% off.", "The indices and the reflectance, at normal incidence, hold well below the gap and above the vibrations, and the polarisability is by Clausius and Mossotti's relation. A single permittivity is a mean over directions, and the single index and the reflectance follow from the mean electronic permittivity. The principal indices are listed lowest first, and the birefringence is their spread.", "Tensors have x along a and y in the plane of a and b, and a Born tensor is that of the atom at its site's listed position, with a row for each direction of the field. An element's sites are numbered in the structure's order.", "The listed frequencies are harmonic, at Γ and transverse, with each degenerate set given once. Stability away from Γ wasn't calculated.", "The static permittivity is for a cell that keeps its shape, so it leaves out any part from a piezoelectric strain.", "The remaining notes are on the crystal's structure and ground state.", "The ground state's band edges weren't searched for again with spin–orbit coupling, so its gap with that may be too wide. The ground state's two gaps alone don't show whether spin–orbit coupling has inverted the bands.", "With spin–orbit coupling a gap in r²SCAN+rVV10 is usually too narrow, unless the bands are inverted, so it needn't be nearer the real one than the gap without."], "caution": "Some of these results are doubtful; see the notes after them.", "values": {"static_permittivity": 15.9, "electronic_permittivity": 9.78, "ionic_permittivity": 6.15, "refractive_index": 3.13, "principal_refractive_indices": [3.115, 3.123, 3.144], "birefringence": 0.029, "reflectance_below_the_gap": 0.266, "electronic_polarisability_Å3_per_formula_unit": 49.0, "static_permittivity_tensor": [[16.0, 0, 0], [0, 15.6, 0], [0, 0, 16.3]], "electronic_permittivity_tensor": [[9.89, 0, 0], [0, 9.7, 0], [0, 0, 9.75]], "born_charges_e": [{"site": "Mg", "mean": 1.92, "tensor": [[1.82, 0, 0], [0, 1.94, -0.03], [0, -0.01, 1.99]]}, {"site": "Hg1", "mean": 2.71, "tensor": [[2.52, 0, 0], [0, 2.81, -0.27], [0, 0.29, 2.81]]}, {"site": "Hg2", "mean": 2.7, "tensor": [[2.77, -0.15, -0.25], [0.3, 2.54, -0.11], [0.26, 0.15, 2.79]]}, {"site": "Te1", "mean": -2.61, "tensor": [[-2.64, 0, 0], [0, -2.49, 0.02], [0, 0, -2.69]]}, {"site": "Te2", "mean": -2.55, "tensor": [[-2.65, 0, 0], [0, -2.44, 0.1], [0, -0.05, -2.57]]}, {"site": "Te3", "mean": -2.44, "tensor": [[-2.29, 0.06, -0.03], [-0.1, -2.45, -0.04], [0, 0.03, -2.57]]}], "infrared_active_frequencies_cm-1": [16, 17, 24, 25, 27, 33, 36, 39, 41, 43, 71, 89, 96, 97, 99, 101, 117, 117, 119, 120, 122, 123, 125, 126, 130, 132, 132, 137, 139, 140, 245, 246, 248, 250, 252], "permittivity_that_each_adds": [0.23, 0.0, 0.02, 0.03, 0.02, 0.58, 0.38, 0.53, 0.15, 0.0, 0.0, 0.41, 0.66, 0.58, 0.0, 0.06, 0.01, 0.62, 0.34, 0.27, 0.05, 0.01, 0.05, 0.42, 0.0, 0.11, 0.0, 0.0, 0.01, 0.01, 0.21, 0.18, 0.01, 0.03, 0.16], "other_optical_frequencies_cm-1": [16, 18, 26, 29, 87, 117, 121, 129, 140, 248], "highest_polar_longitudinal_frequency_cm-1": 259}, "structure": {"cell": {"a": 9.175, "b": 7.948, "c": 7.549}, "sites": [["Mg", "2a", 0, 0.1667, 0], ["Hg", "2a", 0, 0.834, 0.5015], ["Hg", "4b", 0.2501, 0.6662, 0.0017], ["Te", "2a", 0, 0.1676, 0.3693], ["Te", "2a", 0, 0.8371, 0.8761], ["Te", "4b", 0.2475, 0.3315, 0.8764]], "relaxed_in": "r²SCAN+rVV10", "starting_structure": "a calculated one from the Alexandria database"}, "ground_state": {"method": "r²SCAN+rVV10", "program": "dft", "energy_above_hull_meV_per_atom": 18, "magnetic_order": "none"}, "notes_on_the_results": {"notes": ["The least direct gap is only 0.45 eV in r²SCAN+rVV10, whose gaps are usually too narrow, so the electronic permittivity and the figures that grow with it may be too large. In our tests r²SCAN's ε∞ was 7% above measurement in GaAs, but 29% in Cu₂O, whose band edge has d states.", "Of the 6.15 that the ions add to the mean permittivity, 0.66 comes from the vibration at 96 cm⁻¹ (kinetic energy 63% Hg and 34% Te), 0.62 from that at 117 cm⁻¹ (76% Te and 24% Hg) and 0.58 from that at 97 cm⁻¹ (64% Hg and 32% Te). The lowest vibration that adds 0.1 or more is at 16 cm⁻¹ (74% Hg and 25% Te), and adds 0.23. The polar vibrations' mean frequency, weighted by what each adds and taken over inverse squares, is 48 cm⁻¹.", "The lowest optical vibration's kinetic energy is 74% Hg and 25% Te, and the highest one's 87% Mg and 13% Te.", "The lowest frequency is too near zero to tell whether the crystal would distort, since for such a vibration a real one under 20 cm⁻¹ can't be told from an imaginary one.", "Spin–orbit coupling more than halves the gap in r²SCAN+rVV10, so these values, which leave it out, may be far off.", "The remaining notes are on the crystal's structure and ground state.", "In r²SCAN+rVV10, a gap as narrow as this crystal's is often half the real one, or less."]}, "run_times": {"this_property": ["r²SCAN+rVV10 finite-difference Γ-point phonons with their ground state (16 atoms, 72 k-points): 14 min on 16 vCPUs (Intel Xeon).", "r²SCAN DFPT permittivity and Born charges with their ground state (16 atoms, 72 k-points, further k-points of its own for the field's response): 2.7 min on 16 vCPUs (AMD EPYC).", "Together these used 4.5 vCPU-hours."]}}